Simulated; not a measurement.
{"formula": "Y2ScCu4Ge2Si2", "space_group": "Immm", "property": "orbital make-up of the electronic states", "method": {"name": "r²SCAN, with Löwdin's projections of the states", "program": "our DFT code", "known_error": "In our tests on 61 crystals, our DFT code and VASP agreed within 0.05 eV on a centre and 1 point on a share nine times in ten, but another choice of orbitals often changes a share by 10 to 60% of itself, and typically moves a centre by 0.1 eV, or by 0.3 for an early metal's d and 0.7 for a metal's p."}, "notes": ["Our DFT code projects the states on free atoms' orbitals, made orthogonal by Löwdin's method, and our own script averages over energy, so counts and shares are approximate.", "A shell's centre is the mean energy of the middle 80% of its filled states, over all its element's atoms, and its marks are the means around their 10% and 90% points. Its count includes its share of the bonds, so a formally empty shell has one too.", "Energies are from the Fermi level, and states are counted down to −12 eV, or −17 for Y 4d, Sc 3d, Ge 4s, Ge 4p and Si 3p. A shell may have gaps between its marks, so its centre is a mean and needn't be a level. Weight in a distant band can pull a mark far out, and the centre too.", "Densities of states are of both spins, and are converged to about 5%, except beside narrow peaks and in dips. Those at the Fermi level are averaged over about 0.1 eV, so beside a steep edge they take in its tail.", "The rest of the states lies in shells that aren't named, such as most elements' outer s, or in no orbital, as between the atoms. Most metals' empty p shells aren't projected on, so their neighbours' counts and shares take in part of that weight.", "The d shells of Y and Sc are wide enough to take in part of the neighbours' states, so their weight in the filled states and at the Fermi level can be too high."], "structure": {"cell": {"a": 4.109, "b": 6.452, "c": 13.678}, "sites": [["Y", "4i", 0, 0, 0.3706], ["Sc", "2b", 0, 0.5, 0.5], ["Cu", "8l", 0, 0.1908, 0.1748], ["Ge", "4g", 0, 0.2986, 0], ["Si", "4j", 0.5, 0, 0.2133]], "relaxed_in": "r²SCAN", "starting_structure": "a calculated one from the Open Quantum Materials Database"}, "values": {"filled_shells": {"Y 4d": {"electrons_per_atom": 2.3, "centre_eV": -2.94, "lower_mark_eV": -8.0, "upper_mark_eV": -0.6}, "Sc 3d": {"electrons_per_atom": 1.9, "centre_eV": -1.95, "lower_mark_eV": -6.1, "upper_mark_eV": -0.4}, "Cu 3d": {"electrons_per_atom": 9.7, "centre_eV": -3.53, "lower_mark_eV": -4.5, "upper_mark_eV": -2.3}, "Ge 4s": {"electrons_per_atom": 1.4, "centre_eV": -8.9, "lower_mark_eV": -10.5, "upper_mark_eV": -4.9}, "Ge 4p": {"electrons_per_atom": 3.2, "centre_eV": -2.82, "lower_mark_eV": -5.7, "upper_mark_eV": -1.0}, "Si 3p": {"electrons_per_atom": 3.4, "centre_eV": -3.22, "lower_mark_eV": -5.8, "upper_mark_eV": -0.8}}, "states_at_the_fermi_level_per_eV_per_atom": 0.18, "mean_states_per_eV_per_atom_in_ranges_from_the_fermi_level": {"−1.5 to 0 eV": 0.49, "−0.3 to 0 eV": 0.23, "0 to 0.3 eV": 0.16, "0 to 1.5 eV": 0.28}, "shares_at_the_fermi_level_percent": {"Y 4d": 26, "Si 3p": 22, "Sc 3d": 18, "Cu 3d": 15, "Ge 4p": 9, "the rest": 9}, "states_at_the_fermi_level_per_eV_per_atom_of_its_element": {"Y 4d": 0.25, "Sc 3d": 0.35, "Cu 3d": 0.074, "Ge 4s": 0.005, "Ge 4p": 0.088, "Si 3p": 0.22}}, "ground_state": {"method": "r²SCAN", "program": "our DFT code", "energy_above_hull_meV_per_atom": 28, "magnetic_order": "none"}, "notes_on_the_results": {"notes": ["Within 1.5 eV of the Fermi level the density of states, per eV and atom and averaged over about 0.1 eV, is highest (0.84) at −1.45 eV. Within 1.5 eV of the Fermi level it is lowest (0.16) at +0.10 eV."]}, "run_times": {"this_property": ["Our DFT code, r²SCAN single point with density of states (11 atoms, 9×9×9 k-mesh, 17×17×17 k-mesh for the density of states): 53 s on 16 vCPUs (AMD EPYC)."]}}